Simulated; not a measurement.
{"formula": "HfV2MoO6", "space_group": "R3", "property": "surface energy and band edges", "of": {"face": "(0 1 -1 2)", "terminations": ["2 O, with 2 V at 0.41 Å beneath it as cut", "O, with O at 0.10 Å and HfMo at 0.47 Å beneath it as cut"]}, "method": {"name": "r²SCAN+U (U = 1 eV on V and 2.7 eV on Mo) on a slab", "program": "our DFT code"}, "notes": ["The cut breaks 6.7 V–O (1.98 to 2.12 Å), 3.4 Hf–O (2.03 Å) and 3.4 Mo–O (2.13 Å) bonds per nm², for the two new faces together.", "The slab's two sides differ, so its energy and stress are their means, and any pair of numbers is in the order of the terminations.", "With a U, the d or f electrons at a face may have several states, and no other was sought.", "The slab is bare and stoichiometric. A learned potential (PET-OMat) chose its cut.", "The values leave out spin–orbit coupling.", "The remaining notes are on the crystal's structure and ground state.", "In r²SCAN+U, our DFT code puts Mo₂O₃, of which our lists have no measured sample, 0.2 eV per Mo below a mixture of Mo and MoO₂, with the metal at its fitted energy. VASP, whose U acts on other orbitals, puts it 0.1 eV above. So the energy of a reaction in which trivalent Mo changes its valence is unsure by a few tenths of an eV per Mo, which can bear on the energy above the hull.", "The gap in r²SCAN+U may be too narrow, but a U on Mo or W can also open a gap in a crystal that is really a metal.", "r²SCAN+U can choose the wrong magnetic order, or give one to a crystal that really has none."], "caution": "Some of these results are doubtful; see the notes after them.", "values": {"mean_surface_energy_J_per_m2": null, "ionisation_energy_eV": null, "electron_affinity_eV": null}, "structure": {"cell": {"a": 5.218, "c": 14.505}, "sites": [["Hf", "3a", 0, 0, 0], ["V", "3a", 0, 0, 0.198], ["V", "3a", 0, 0, 0.7017], ["Mo", "3a", 0, 0, 0.5042], ["O", "9b", 0.0013, 0.3029, 0.6045], ["O", "9b", 0.0321, 0.6807, 0.7655]], "relaxed_in": "r²SCAN+U (U = 1 eV on V and 2.7 eV on Mo)", "starting_structure": "a calculated one from the Alexandria database", "slab": {"atoms": 100, "thickness_A": 19.2, "surface_cell": {"a": 5.22, "b": 11.39, "gamma": 90.0}}}, "ground_state": {"method": "r²SCAN+U", "program": "our DFT code", "energy_above_hull_meV_per_atom": 65, "magnetic_order": "antiferromagnetic"}, "notes_on_the_results": {"notes": ["Those differ slightly, which adds to the error of any difference between the runs, and can by itself fail a check.", "As cut, the slab has an electric field inside, from a polar cut or from charge that passes between its sides, and it wasn't relaxed. Another termination of this face needn't have one. Such a field tilts a slab's levels, and makes its energy depend on its thickness. So its figures are unreliable, and none is given as a value.", "The remaining notes are on the crystal's structure and ground state.", "The crystal's relaxation began in space group P1 with 10 atoms in the primitive cell, and ended within 0.03 Å of the higher symmetry of space group R3.", "The lowest calculated mixture of competing phases rests on the fitted energy of Mo, with which that metal's compounds are usually off by 0.1 eV for each of its atoms, and seldom by over 0.3. Alloys and other metal-rich compounds of Mo are left out in r²SCAN+U, and one of them might lower the mixture."], "on_the_method": {"known_error": "None applies, since it gives no value."}}, "run_times": {"this_property": ["The learned potential PET-OMat, first guess at the structure, which DFT may not use (20 atoms): 9 s on 4 vCPUs (AMD EPYC).", "The learned potential PET-OMat, screening and relaxations of candidate slabs, 8 runs: from 7 s (at most 96 atoms) to 6.3 min (at most 196 atoms, 7 faces) on 16 vCPUs, summing to 15 min.", "Our DFT code, r²SCAN+U single point (60 atoms, 36 k-points, spin-polarised, cell with vacuum): 24 min on 16 vCPUs (AMD EPYC).", "Our DFT code, r²SCAN+U single point (60 atoms, 121 k-points, spin-polarised, cell with vacuum): 44 min on 32 vCPUs (Intel Xeon).", "Our DFT code, r²SCAN+U single point, 24 runs (spin-polarised): from 17 s (20 atoms, 156 k-points) to 57 min (160 atoms, 12 k-points, cell with vacuum) on 16 vCPUs, summing to 4.4 h.", "Our DFT code, r²SCAN+U single point, 8 runs (spin-polarised, cell with vacuum): from 13 min (100 atoms, 66 k-points) to 1.8 h (160 atoms, 44 k-points) on 32 vCPUs, summing to 5.9 h.", "Our DFT code, r²SCAN+U relaxation in a fixed cell, 6 runs (spin-polarised): from 2.5 min (20 atoms, 156 k-points, 7 steps) to 58 min (100 atoms, 10 k-points, cell with vacuum, 20 steps) on 16 vCPUs, summing to 1.9 h.", "Our DFT code, r²SCAN+U relaxation in a fixed cell, 4 runs (spin-polarised): from 8.8 min (20 atoms, 1,188 k-points, 6 steps) to 76 min (160 atoms, 21 k-points, cell with vacuum, 11 steps) on 32 vCPUs (Intel Xeon), summing to 2.6 h.", "Our DFT code, r²SCAN+U single point with band energies, 3 runs (spin-polarised): from 14 s (20 atoms, 98 k-points, bands at 1 k-point) to 43 min (160 atoms, 12 k-points, bands at 22 k-points, cell with vacuum) on 16 vCPUs, summing to 51 min.", "Our DFT code, r²SCAN+U single point with band energies (20 atoms, 32 k-points, bands at 1 k-point, spin-polarised): 10 s on 4 vCPUs (AMD EPYC).", "Our DFT code, r²SCAN+U single point with band energies (160 atoms, 44 k-points, bands at 22 k-points, spin-polarised, cell with vacuum): 64 min on 32 vCPUs (Intel Xeon).", "Our DFT code, HSE06 single point with band energies (20 atoms, 32 k-points, bands at 2 k-points, spin-polarised): 73 s on 16 vCPUs (AMD EPYC).", "Our DFT code, HSE06 single point (80 atoms, 4 k-points, spin-polarised, cell with vacuum): 2.5 h on 32 vCPUs (Intel Xeon).", "Together these used 534 vCPU-hours.", "These runs were for 9 cuts of its faces together."]}}